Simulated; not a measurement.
{"formula": "MnAlO3", "space_group": "P-1", "property": "band gap", "method": {"name": "HSE06, without phonons or spin–orbit coupling", "program": "dft", "known_error": "In our tests on 44 magnetic insulators of 3d metals, HSE06 missed the measured gap, mostly an edge of absorption, by 0.7 eV on average, and was usually too wide."}, "notes": ["HSE06's band edges were sought on its k-mesh, at points where the ground state's bands lie at or near their edges, and where its own levels pointed to a narrower gap. So a place that symmetry doesn't fix is usually taken from those bands, and is only rough.", "Excitations within a partly filled d shell can absorb light far below this gap.", "Coordinates of k are in the reciprocal axes of the conventional cell.", "The remaining notes are on the crystal's structure and ground state.", "r²SCAN+U can choose the wrong magnetic order, or give one to a crystal that really has none."], "structure": {"cell": {"a": 4.793, "b": 4.921, "c": 5.175, "alpha": 63.66, "beta": 88.92, "gamma": 62.39}, "sites": [["Mn", "2i", 0.1436, 0.216, 0.4415], ["Al", "2i", 0.351, 0.8001, 0.0444], ["O", "2i", 0.0528, 0.9972, 0.2458], ["O", "2i", 0.2856, 0.2655, 0.7592], ["O", "2i", 0.4141, 0.3517, 0.2182]], "relaxed_in": "r²SCAN+U (U = 1.7 eV on Mn)", "starting_structure": "a calculated one from the Materials Project"}, "values": {"band_gap_eV": 3.3, "gap_type": "indirect", "valence_top_at": "Γ", "conduction_bottom_at": "near k = (0.31, 0.14, −0.45)", "least_direct_gap_eV": 3.49, "least_direct_gap_at": "zone-boundary point k = (0.5, 0, −0.5)", "sizes_of_the_largest_moments_within_atomic_spheres_μB": {"Mn": 3.28}}, "ground_state": {"method": "r²SCAN+U", "program": "dft", "energy_above_hull_meV_per_atom": 45, "band_gap_eV": 1.81, "magnetic_order": "antiferromagnetic"}, "run_times": {"this_property": ["HSE06 single point with band energies (10 atoms, 80 k-points, bands at 8 k-points, spin-polarised): 38 s on 16 vCPUs (AMD EPYC)."]}}